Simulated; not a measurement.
{"series": "the step H in the O vacancy → the vacancy + H on a nearby anion, in a cell of charge +1, at the O vacancy of amorphous SiO₂ in a stack of amorphous SiO₂ on amorphous InGaZnO₄, by its depth at interface 2, amorphous InGaZnO₄ over amorphous SiO₂", "what_changes": "its depth, and with it the local bonds and strain, which differ from site to site", "about": "These values are gathered from the members' own records, and the series may have further members that aren't given here. A pair of members is compared in the methods that have both. The methods disagree on it if two put it in opposite orders, each by more than any stated margin, and it's otherwise too close to tell if one is within that margin. Signs are counted likewise. A percentage is null where the mean size is within the margin. Agreement between methods doesn't show that they're right.", "quantities": [{"quantity": "the barrier from the start, in eV", "methods_and_checks": ["Plane-wave PAW DFT, with waves that fade out about a cutoff of 510 eV and end at 561, the one k-point (¼, ¼, ¼) and 0.01 eV of Gaussian smearing. A learned potential proposed each route, and r²SCAN and HSE06 each relaxed its ends and its elastic band, unless a member's note says otherwise. The other hybrids are single points on HSE06's path, and the other functionals on r²SCAN's. Each member has its own lowest route, so the partner atoms can differ, as well as what the series changes. A route has a start and an end. Each is this route's own local minimum, with the reactants or the products side by side, and their lowest form can lie well under it. Against 10 measured activation energies of H₂'s reaction with dangling bonds and of the H's loss, with zero-point terms, HSE06 was 0.35 eV off on average (16% of their size). That missed our marks, but beat predicting no change between like cases. The others' mean misses were: HISS 0.36 eV (17%), r²SCAN 0.39 eV (18%). At the Si and Ge of a channel, its barriers counted from H₂ in the gas were on average 0.33 eV too low (21%), and its energies to free an H atom 0.48 eV too high (18%). Some of the measured barriers count from H₂ dissolved in the oxide, which could move that first error by 0.1 eV (6%) either way. Those are all in Si, SiGe, SiC or SiO₂, and no other material's, passivant's or step's energy was checked."], "members": [{"member": "at a depth of -0.7 Å (O222, which was bonded to one In, one Si and one Zn)", "note": "In r²SCAN another route's start, with the reactants placed otherwise, lies 0.18 eV under this one's, so the barrier from there is that much higher. In r²SCAN another route's end, with the products placed otherwise, lies 0.41 eV under this one's, so the barrier from there is that much higher.", "HSE06": 1.35, "HISS": 1.57, "r²SCAN": 1.27}, {"member": "at a depth of 0.1 Å (O180, which was bonded to two In and one Si)", "note": "In HSE06 an atom over 5 Å away moves by over 0.4 Å between the ends, so the energies may include a change in the stack itself. The two paths differ in whether In27–O225, In23–O204, Zn45–O140 and Zn59–O90 change, so some of the functionals' spread may come from that.", "HSE06": 1.81, "HISS": 2.14, "r²SCAN": 1.76}], "agreement": {"margin": 0.05, "all methods": {"on_each_member's_sign": {"agree": 2, "disagree": 0}, "on_each_pair's_order": {"agree": 1, "disagree": 0}}, "HISS against HSE06": {"on_each_member's_sign": {"agree": 2, "disagree": 0}, "on_each_pair's_order": {"agree": 1, "disagree": 0}, "mean_difference": 0.275, "mean_absolute_difference_as_percent_of_the_mean_size": 17.4, "mean_absolute_difference_in_changes_between_members_as_percent_of_their_mean_size": 23.9}, "r²SCAN against HSE06": {"on_each_member's_sign": {"agree": 2, "disagree": 0}, "on_each_pair's_order": {"agree": 1, "disagree": 0}, "mean_difference": -0.065, "mean_absolute_difference_as_percent_of_the_mean_size": 4.1, "mean_absolute_difference_in_changes_between_members_as_percent_of_their_mean_size": 6.5}}}, {"quantity": "the reverse barrier, in eV", "methods_and_checks": ["Plane-wave PAW DFT, with waves that fade out about a cutoff of 510 eV and end at 561, the one k-point (¼, ¼, ¼) and 0.01 eV of Gaussian smearing. A learned potential proposed each route, and r²SCAN and HSE06 each relaxed its ends and its elastic band, unless a member's note says otherwise. The other hybrids are single points on HSE06's path, and the other functionals on r²SCAN's. Each member has its own lowest route, so the partner atoms can differ, as well as what the series changes. A route has a start and an end. Each is this route's own local minimum, with the reactants or the products side by side, and their lowest form can lie well under it. Against 10 measured activation energies of H₂'s reaction with dangling bonds and of the H's loss, with zero-point terms, HSE06 was 0.35 eV off on average (16% of their size). That missed our marks, but beat predicting no change between like cases. The others' mean misses were: HISS 0.36 eV (17%), r²SCAN 0.39 eV (18%). At the Si and Ge of a channel, its barriers counted from H₂ in the gas were on average 0.33 eV too low (21%), and its energies to free an H atom 0.48 eV too high (18%). Some of the measured barriers count from H₂ dissolved in the oxide, which could move that first error by 0.1 eV (6%) either way. Those are all in Si, SiGe, SiC or SiO₂, and no other material's, passivant's or step's energy was checked."], "members": [{"member": "at a depth of -0.7 Å (O222, which was bonded to one In, one Si and one Zn)", "note": "In r²SCAN another route's start, with the reactants placed otherwise, lies 0.18 eV under this one's, so the barrier from there is that much higher. In r²SCAN another route's end, with the products placed otherwise, lies 0.41 eV under this one's, so the barrier from there is that much higher.", "HSE06": 1.01, "HISS": 1.04, "r²SCAN": 0.93}, {"member": "at a depth of 0.1 Å (O180, which was bonded to two In and one Si)", "note": "In HSE06 an atom over 5 Å away moves by over 0.4 Å between the ends, so the energies may include a change in the stack itself. The two paths differ in whether In27–O225, In23–O204, Zn45–O140 and Zn59–O90 change, so some of the functionals' spread may come from that.", "HSE06": 1.34, "HISS": 1.38, "r²SCAN": 1.38}], "agreement": {"margin": 0.05, "all methods": {"on_each_member's_sign": {"agree": 2, "disagree": 0}, "on_each_pair's_order": {"agree": 1, "disagree": 0}}, "HISS against HSE06": {"on_each_member's_sign": {"agree": 2, "disagree": 0}, "on_each_pair's_order": {"agree": 1, "disagree": 0}, "mean_difference": 0.035, "mean_absolute_difference_as_percent_of_the_mean_size": 3.0, "mean_absolute_difference_in_changes_between_members_as_percent_of_their_mean_size": 3.0}, "r²SCAN against HSE06": {"on_each_member's_sign": {"agree": 2, "disagree": 0}, "on_each_pair's_order": {"agree": 1, "disagree": 0}, "mean_difference": -0.02, "mean_absolute_difference_as_percent_of_the_mean_size": 5.1, "mean_absolute_difference_in_changes_between_members_as_percent_of_their_mean_size": 36.4}}}, {"quantity": "the reaction energy, in eV", "methods_and_checks": ["Plane-wave PAW DFT, with waves that fade out about a cutoff of 510 eV and end at 561, the one k-point (¼, ¼, ¼) and 0.01 eV of Gaussian smearing. A learned potential proposed each route, and r²SCAN and HSE06 each relaxed its ends and its elastic band, unless a member's note says otherwise. The other hybrids are single points on HSE06's path, and the other functionals on r²SCAN's. Each member has its own lowest route, so the partner atoms can differ, as well as what the series changes. A route has a start and an end. Each is this route's own local minimum, with the reactants or the products side by side, and their lowest form can lie well under it. Against 10 measured activation energies of H₂'s reaction with dangling bonds and of the H's loss, with zero-point terms, HSE06 was 0.35 eV off on average (16% of their size). That missed our marks, but beat predicting no change between like cases. The others' mean misses were: HISS 0.36 eV (17%), r²SCAN 0.39 eV (18%). At the Si and Ge of a channel, its barriers counted from H₂ in the gas were on average 0.33 eV too low (21%), and its energies to free an H atom 0.48 eV too high (18%). Some of the measured barriers count from H₂ dissolved in the oxide, which could move that first error by 0.1 eV (6%) either way. Those are all in Si, SiGe, SiC or SiO₂, and no other material's, passivant's or step's energy was checked."], "members": [{"member": "at a depth of -0.7 Å (O222, which was bonded to one In, one Si and one Zn)", "note": "In r²SCAN another route's start, with the reactants placed otherwise, lies 0.18 eV under this one's, so the barrier from there is that much higher. In r²SCAN another route's end, with the products placed otherwise, lies 0.41 eV under this one's, so the barrier from there is that much higher.", "HSE06": 0.33, "HISS": 0.53, "r²SCAN": 0.34}, {"member": "at a depth of 0.1 Å (O180, which was bonded to two In and one Si)", "note": "In HSE06 an atom over 5 Å away moves by over 0.4 Å between the ends, so the energies may include a change in the stack itself. The two paths differ in whether In27–O225, In23–O204, Zn45–O140 and Zn59–O90 change, so some of the functionals' spread may come from that.", "HSE06": 0.48, "HISS": 0.76, "r²SCAN": 0.38}], "agreement": {"margin": 0.05, "all methods": {"on_each_member's_sign": {"agree": 2, "disagree": 0}, "on_each_pair's_order": {"agree": 0, "disagree": 0, "too_close_to_tell": 1}}, "HISS against HSE06": {"on_each_member's_sign": {"agree": 2, "disagree": 0}, "on_each_pair's_order": {"agree": 1, "disagree": 0}, "mean_difference": 0.24, "mean_absolute_difference_as_percent_of_the_mean_size": 59.3, "mean_absolute_difference_in_changes_between_members_as_percent_of_their_mean_size": 53.3}, "r²SCAN against HSE06": {"on_each_member's_sign": {"agree": 2, "disagree": 0}, "on_each_pair's_order": {"agree": 0, "disagree": 0, "too_close_to_tell": 1}, "mean_difference": -0.045, "mean_absolute_difference_as_percent_of_the_mean_size": 13.6, "mean_absolute_difference_in_changes_between_members_as_percent_of_their_mean_size": 73.3}}}]}